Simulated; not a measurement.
{"formula": "SrPbF4", "space_group": "P4/mmm", "property": "spin–orbit splittings at the band edges", "method": {"name": "r²SCAN with spin–orbit coupling", "program": "dft", "known_error": "In our tests on 11 semiconductors with no atom heavier than tellurium, r²SCAN's split-off energies were typically 5% under the measured ones (in Carrier and Wei, arXiv:cond-mat/0403409), while its gaps are usually too narrow, and its spin splittings have had only one test against measurement (Sakano et al., arXiv:1205.3005)."}, "notes": ["The bands, and so the gap, were made self-consistent with spin–orbit coupling, with no atom moved.", "The crystal has an inversion, which with time reversal keeps every level twofold, so no band's spins are split.", "The remaining notes are on the crystal's structure and ground state.", "Without spin–orbit coupling, the gap in r²SCAN of a halide of Tl or Pb is typically about 10% too narrow.", "With spin–orbit coupling a gap in r²SCAN is usually too narrow, so it needn't be nearer the real one than the gap without."], "values": {"r²SCAN_gap_without_the_coupling_eV": 4.75, "r²SCAN_gap_with_the_coupling_eV": 4.38, "valence_top_at": "A", "conduction_bottom_at": "Z", "valence_spin_splitting_meV": 0, "valence_spin_splitting_coefficient_α_eV_Å": 0, "conduction_spin_splitting_meV": 0, "conduction_spin_splitting_coefficient_α_eV_Å": 0}, "structure": {"cell": {"a": 4.138, "c": 5.864}, "sites": [["Sr", "1a", 0, 0, 0], ["Pb", "1d", 0.5, 0.5, 0.5], ["F", "4i", 0, 0.5, 0.2442]], "relaxed_in": "r²SCAN", "starting_structure": "a calculated one from the Open Quantum Materials Database"}, "ground_state": {"method": "r²SCAN", "program": "dft", "energy_above_hull_meV_per_atom": 0, "magnetic_order": "none"}, "notes_on_the_results": {"notes": ["Without the coupling, neither edge is a threefold level that lies clear of the other bands, so no split-off energy is given."]}, "run_times": {"this_property": ["r²SCAN+SOC single point with band energies (6 atoms, 96 k-points, with a search for the band edges over many further k-points): 8 s on 16 vCPUs (Intel Xeon)."]}}